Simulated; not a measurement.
{"formula": "Gd3Mg3HgGa2", "space_group": "P-62m", "property": "plasma frequency and Fermi velocity", "method": {"name": "r²SCAN", "program": "The DFT code and BoltzTraP2 26.3.1", "known_error": "In our tests on 28 metals, its plasma frequencies missed the measured ones by 13% in the median and were mostly too high, most of all in the magnets Fe and FeSn, at 1.7 and 2.6 times the measured."}, "notes": ["BoltzTraP2 interpolated the bands from 616 irreducible k-points. The sums over the Fermi surface are at 300 K, without spin–orbit coupling, averaged over magnetic domains. The plasma frequency is Drude's, unscreened. All electrons are taken to have one mean free path λ, which isn't calculated. Correlations that make electrons heavier are left out.", "These are the figures of the magnetic order that is given, and can change much with that order.", "The remaining notes are on the crystal's structure and ground state.", "r²SCAN can choose the wrong magnetic order in a metal."], "caution": "The crystal's structure or ground state is in some doubt; see the notes after the results.", "values": {"plasma_frequency_eV": 2.03, "rms_fermi_velocity_1e5_m_per_s": 3.14, "resistivity_times_mean_free_path_1e-16_ohm_m2": 39.9, "lowest_plasma_frequency_eV": 1.09, "highest_plasma_frequency_eV": 3.17, "resistivity_times_mean_free_path_along_best_axis_1e-16_ohm_m2": 17.4, "resistivity_times_mean_free_path_along_worst_axis_1e-16_ohm_m2": 114}, "structure": {"cell": {"a": 7.384, "c": 4.474}, "sites": [["Gd", "3f", 0.4256, 0, 0], ["Mg", "3g", 0.7531, 0, 0.5], ["Hg", "1a", 0, 0, 0], ["Ga", "2d", "1/3", "2/3", 0.5]], "relaxed_in": "r²SCAN", "starting_structure": "a calculated one from the Open Quantum Materials Database"}, "ground_state": {"method": "r²SCAN", "program": "dft", "energy_above_hull_meV_per_atom": 0, "magnetic_order": "antiferromagnetic"}, "notes_on_the_results": {"notes": ["The plasma frequency is 1.09 eV in the ab plane and 3.17 along c, with a root mean square of 2.03. On their own k-mesh, these sums have 0.38 states per eV and atom at the Fermi level.", "The resistivity times λ is 114 × 10⁻¹⁶ Ω m² in the ab plane and 17.4 along c, with a harmonic mean of 39.9.", "The remaining notes are on the crystal's structure and ground state.", "In its magnetic order, a distortion shifts atoms by up to 0.01 Å, which is averaged out in the structure that is given."]}, "run_times": {"this_property": ["r²SCAN single point with band energies, 8 runs (18 atoms, 210 k-points, spin-polarised): from 53 s (bands at 42 k-points) to 5.4 min (bands at 320 k-points) on 16 vCPUs, summing to 22 min.", "BoltzTraP2, band interpolation and Boltzmann transport, 4 runs (18 atoms, 22 bands): from 3 s (42 irreducible k-points) to 9 s (616 irreducible k-points) on 4 vCPUs (AMD EPYC), summing to 20 s.", "Together these used 5.9 vCPU-hours."]}}